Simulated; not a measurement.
{"reaction": "Zn(iPr-fmd)2 → Zn(iPr-fmd) + iPr-fmd", "what": "Loss of iPr-fmd from bis(N,N'-diisopropylformamidinato)zinc as a radical, in the gas", "ligands": {"iPr-fmd": "N,N'-diisopropylformamidinato"}, "about": "Each species is calculated as one uncharged molecule in vacuum, in its lowest form found, whatever its form in a real solid, liquid or vapour. Molecules are chosen to fill series, and some have never been made.", "series": ["Loss of iPr-fmd from M(iPr-fmd)2 as a radical, in the gas", "Loss of X from ZnX2 as a radical, in the gas"], "method": {"program": "The DFT code, in Gaussian basis sets, with all electrons and scalar relativity (X2C).", "structures": "Shapes, conformers and spins were searched with the learned potential OrbMol-v2. The lowest few of each spin were then relaxed in PBE0-D3(BJ), which also gave the harmonic vibrations. That used x2c-TZVPPall on C and H, and the energies' basis on other atoms.", "energies": "Single points on those structures, each with a search for lower electronic states, in x2c-TZVPPall (quadruple zeta from K on) with added diffuse functions, and with no counterpoise correction. Open shells are unrestricted, and so is a singlet where that lowers it. Each species has the spin that is lowest in ωB97M-V, which is the main method. ωB97M(2) is a double hybrid.", "thermal_terms": "An ideal gas at 1 bar, of rigid rotors with PBE0-D3(BJ)'s unscaled harmonic vibrations. The entropy of modes under about 100 cm⁻¹ is damped by Grimme's formula. Only one conformer counts, so entropies and free energies of floppy molecules are rough. All the methods share these terms, and the spin–orbit shift.", "charges_and_bond_orders": "Intrinsic charges and spin populations come from the DFT code's own form of intrinsic atomic orbitals, and bond orders are Wiberg–Mayer indices in similar orbitals.", "spin_orbit_coupling": "Only degenerate radicals' first-order lowering is counted, from their PBE0 orbitals, or for a free atom from the DFT code's built-in PBE atom."}, "check_against_measurements": "This reaction counts as unchecked, as the check had too few cases like it. On 36 measured main-group bond enthalpies (nearly all to H, halogens or alkyls, and none of them to Ga or In), ωB97M-V is off by a mean of 10 kJ/mol (3.1%), and passes the marks that were set beforehand.", "check_of_the_search": "Of 139 random reactions that were searched again, with 2.5 times the effort and other random starts, 0 of 263 species and 2 of 32 saddles came out over 4 kJ/mol lower. The largest fall in a barrier was 41 kJ/mol (13%). The reaction enthalpies moved by a mean of 0.1 kJ/mol (0.04%). That leaves out 1 whose repeat hadn't ended.", "products_less_reactants": {"enthalpy_at_298_K_kJ_per_mol": {"ωB97M-V": 371.1, "PBE0-D3(BJ)": 357.7, "r²SCAN-D4": 348.8, "ωB97M(2)": 378.6}, "agreement": "The 4 values agree on its sign. They span 30 kJ/mol, or 8% of ωB97M-V's.", "its_parts_kJ_per_mol": {"ωB97M-V electronic energy": 380.2, "spin–orbit shift": 0.0, "PBE0-D3(BJ) zero-point energy": -8.1, "heating to 298 K": -1.0}, "PBE0-D3(BJ)_entropy_at_298_K_J_per_mol_K": 217, "ωB97M-V_Gibbs_energy_at_1_bar_kJ_per_mol": {"298 K": 306, "500 K": 259, "700 K": 212}, "D3(BJ)_dispersion's_part_of_PBE0's_value_kJ_per_mol": 21.4}, "the_broken_bond_in_PBE0-D3(BJ)": {"ligand": "iPr-fmd", "binds": "by 2 of its 2 possible donor atoms", "distances_Å": {"Zn–N": [2.033, 2.033]}, "sum_of_those_bonds'_orders": 0.49, "ligand's_intrinsic_charge_e": -0.7, "ligand's_Bader_charge_e": -0.61, "electronic_energy_to_part_the_unrelaxed_fragments_kJ_per_mol": 387, "their_relaxation_afterwards_kJ_per_mol": {"the rest": -1, "the ligand": -20}}, "ceilings_on_the_rate": {"method": "A rough ceiling, as no path was searched: the equilibrium constant, times the rate at which the two products would rejoin if every collision of hard spheres 5 Å across did so, and at most kT/h. A barrier to rejoining, a change of spin or the need to line up makes the real rate lower, perhaps by powers of ten. It's the forward rate alone, in the high-pressure limit, so a small molecule at a reactor's pressure can be far slower, and a surface far faster. The rates aren't checked against measurements, and an error of 10 kJ/mol changes one 8-fold at 300 °C. The methods share their entropies, whose error can be tenfold too, and isn't in the spread.", "200 °C": {"log10_of_the_rate_per_s": {"ωB97M-V": -19.6, "PBE0-D3(BJ)": -18.2, "r²SCAN-D4": -17.2, "ωB97M(2)": -20.5}, "spread_across_methods_in_powers_of_ten": 3.3, "in_ωB97M-V": {"set_by": "the products' parting", "ΔH_kJ_per_mol": 369, "log10_of_the_prefactor_of_exp(−ΔH/RT)_per_s": 21.1}}, "300 °C": {"log10_of_the_rate_per_s": {"ωB97M-V": -12.4, "PBE0-D3(BJ)": -11.2, "r²SCAN-D4": -10.4, "ωB97M(2)": -13.1}, "spread_across_methods_in_powers_of_ten": 2.7, "in_ωB97M-V": {"set_by": "the products' parting", "ΔH_kJ_per_mol": 368, "log10_of_the_prefactor_of_exp(−ΔH/RT)_per_s": 21.1}}, "400 °C": {"log10_of_the_rate_per_s": {"ωB97M-V": -7.4, "PBE0-D3(BJ)": -6.3, "r²SCAN-D4": -5.6, "ωB97M(2)": -7.9}, "spread_across_methods_in_powers_of_ten": 2.3, "in_ωB97M-V": {"set_by": "the products' parting", "ΔH_kJ_per_mol": 366, "log10_of_the_prefactor_of_exp(−ΔH/RT)_per_s": 21.1}}}, "species": [{"species": "Zn(iPr-fmd)2", "name": "bis(N,N'-diisopropylformamidinato)zinc", "formula": "C14H30N4Zn", "spin": "singlet", "starts_relaxed": {"by the learned potential": 48, "by DFT, until clearly higher": 1}, "in_PBE0-D3(BJ)": {"bonds_to_the_centre": [{"ligand": "iPr-fmd", "count": 2, "binds": "by 2 of its 2 possible donor atoms", "distances_Å": {"Zn–N": [2.032, 2.033]}, "sum_of_those_bonds'_orders": 0.49, "ligand's_intrinsic_charge_e": -0.7}], "angles_degrees": {"N–Zn–N": [66, 134, 135]}, "centre's_charge_e": {"intrinsic": 1.4, "Bader": 1.21}, "dipole_moment_D": 0.0, "highest_filled_level_eV": -5.64, "orbital_gap_eV": 5.45, "zero_point_energy_kJ_per_mol": 1133.2, "entropy_at_298_K_J_per_mol_K": 697, "strongest_harmonic_infrared_bands_[cm⁻¹,km/mol]": [[1372, 283], [1638, 1602], [3042, 324], [3120, 283], [3128, 231]], "atoms_Å": "Zn 0.000 0.000 0.000; C -2.556 -1.779 2.364; C -1.758 -0.552 2.782; C -0.638 -0.932 3.741; N -1.218 0.109 1.624; C -1.520 1.340 1.288; N -0.938 1.791 0.203; C -1.150 3.115 -0.319; C -1.755 3.039 -1.714; C 0.162 3.889 -0.336; H -2.965 -2.301 3.232; H -3.380 -1.499 1.706; H -1.911 -2.472 1.819; H -2.436 0.142 3.301; H -1.027 -1.445 4.623; H 0.069 -1.599 3.240; H -0.090 -0.046 4.067; H -2.214 1.953 1.877; H -1.856 3.646 0.337; H -1.085 2.490 -2.380; H -1.913 4.036 -2.133; H -2.712 2.515 -1.692; H 0.893 3.366 -0.958; H 0.575 3.972 0.670; H 0.024 4.894 -0.741; C -1.405 -3.051 -1.992; C -0.393 -2.079 -2.580; C -1.054 -1.146 -3.586; N 0.230 -1.318 -1.530; C 1.521 -1.335 -1.294; N 1.926 -0.575 -0.304; C 3.300 -0.478 0.109; C 3.455 -0.970 1.541; C 3.790 0.957 -0.029; H -1.899 -3.632 -2.774; H -2.171 -2.501 -1.439; H -0.922 -3.741 -1.299; H 0.381 -2.660 -3.104; H -1.544 -1.707 -4.385; H -1.809 -0.535 -3.084; H -0.320 -0.474 -4.032; H 2.216 -1.945 -1.885; H 3.913 -1.116 -0.545; H 2.833 -0.370 2.209; H 4.491 -0.894 1.877; H 3.135 -2.010 1.629; H 3.712 1.296 -1.063; H 3.178 1.619 0.589; H 4.830 1.054 0.292"}}, {"species": "Zn(iPr-fmd)", "name": "(N,N'-diisopropylformamidinato)zinc", "formula": "C7H15N2Zn", "spin": "doublet", "⟨S²⟩_in_ωB97M-V": 0.752, "starts_relaxed": {"by the learned potential": 32, "by DFT, until clearly higher": 1}, "in_PBE0-D3(BJ)": {"bonds_to_the_centre": [{"ligand": "iPr-fmd", "count": 1, "binds": "by 2 of its 2 possible donor atoms", "distances_Å": {"Zn–N": [2.073, 2.074]}, "sum_of_those_bonds'_orders": 0.51, "ligand's_intrinsic_charge_e": -0.75}], "angles_degrees": {"N–Zn–N": [65]}, "centre's_charge_e": {"intrinsic": 0.76, "Bader": 0.57}, "centre's_intrinsic_spin_population": 0.74, "dipole_moment_D": 1.83, "highest_filled_level_eV": -4.98, "orbital_gap_eV": 2.94, "zero_point_energy_kJ_per_mol": 565.1, "entropy_at_298_K_J_per_mol_K": 473, "strongest_harmonic_infrared_bands_[cm⁻¹,km/mol]": [[1371, 170], [1621, 736], [3015, 95], [3122, 122], [3130, 115]], "atoms_Å": "Zn 0.000 0.000 0.000; C -0.248 2.351 3.173; C -0.832 2.728 1.820; C -2.350 2.612 1.829; N -0.271 1.900 0.784; C 0.409 2.384 -0.226; N 0.861 1.527 -1.108; C 1.627 1.918 -2.263; C 0.897 1.528 -3.540; C 3.014 1.294 -2.215; H -0.666 2.970 3.969; H -0.476 1.306 3.399; H 0.837 2.467 3.174; H -0.568 3.776 1.611; H -2.788 3.236 2.611; H -2.768 2.915 0.868; H -2.643 1.576 2.014; H 0.594 3.464 -0.329; H 1.741 3.013 -2.251; H 1.468 1.819 -4.425; H 0.750 0.446 -3.570; H -0.083 2.004 -3.587; H 2.933 0.205 -2.204; H 3.548 1.602 -1.315; H 3.607 1.583 -3.086"}}, {"species": "iPr-fmd", "name": "the neutral radical of the N,N'-diisopropylformamidinato ligand", "formula": "C7H15N2", "smiles": "CC(C)[N]C=NC(C)C", "spin": "doublet", "⟨S²⟩_in_ωB97M-V": 0.785}], "run_times": ["search over shapes, conformers and spins, with the learned potential OrbMol-v2, 3 runs (24 to 49 atoms): 85 to 629 s each on 4 vCPUs (AMD EPYC).", "PBE0-D3(BJ) relaxations and vibrations, in the DFT code (49 atoms): 524 s on 32 vCPUs (Intel Xeon).", "single points in four functionals, with PBE0's charges and bond orders, in the DFT code (49 atoms): 300 s on 32 vCPUs (AMD EPYC).", "PBE0-D3(BJ) relaxations and vibrations, in the DFT code, 2 runs (24 to 25 atoms): 159 to 470 s each on 8 vCPUs (AMD EPYC).", "single points in four functionals, with PBE0's charges and bond orders, in the DFT code, 2 runs (24 to 25 atoms): 88 to 203 s each on 8 vCPUs (AMD EPYC).", "PBE0-D3(BJ) single points of the two unrelaxed fragments, in the DFT code (25 atoms): 16 s on 16 vCPUs (AMD EPYC)."]}